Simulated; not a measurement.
{"material": "amorphous SiO₂/largely crystalline HfO₂ with an oxide layer of 50% Rb and 50% Sr, at 10.9×10¹⁴ cations/cm²", "family": "thinner and thicker dipole layers between amorphous silica and largely crystalline hafnia", "design": {"dopant": "Rb", "codopant": "Sr", "share": 50, "cations": 12}, "added_cations_1e14_per_cm2": {"Rb": 5.44, "Sr": 5.44}, "method": "Learned potentials made this structure. NEP89 quenched the two films, and PET-MAD relaxed them, and then, with every mass set to 25 u, melted the middle of the stack at 5000 K, held it at 3200 K for 4.5 ps, cooled it to 1400 K in 9 ps and then to 100 K, and relaxed it. r²SCAN at 500 eV (PAW, Γ point, dipole correction) then relaxed it for up to 12 steps, towards 0.12 eV/Å. Atoms tagged 0 stayed where the potentials put them, and those tagged 2 moved as one body. The undoped stacks' and crystalline oxides' values were calculated beforehand in the DFT code, with the same PAW files. A threshold shift is the vacuum step of a blank, which is the same stack with a layer of HfO₂, less this stack's. The blank's layer has as many cations as this one. What HSE06 adds to the blank is taken from a blank with eight. No cell was tested for whether bonds still join the silica to the hafnia.", "check_against_measurements": "At this dose the method failed its check. With La, Al and Y, mean shifts from the blank were 0.37 V off, where predicting no shift gives 0.29, though the three came out in the measured order. From the stack with no layer, which wasn't the check's zero, they were 0.20 V off. The measured values were interpolated or scaled from other doses, and the other elements and quantities are unchecked at this one. No measured shift was compared for Rb. Measured with Sr alone, in other stacks: the most negative of five caps of unknown dose (Kirsch et al., Applied Physics Letters, 2008), whose shifts were 0.25 to 0.6 V in size (Sivasubramani et al., VLSI Symposium 2007).", "limits": "There is no silicon channel, gate metal or fixed charge, and the layer was put at the interface by hand. The potentials have no explicit long-range electrostatics. PET-MAD's energies favour large dipoles more than r²SCAN's do, so it probably exaggerates differences between layers. The slab's free faces can set its gap. The melt's height is fixed by an assumed volume for each oxide, which the added thickness mostly repeats.", "note": "This is one small glass. Its step scatters from glass to glass by 0.6 to 1.2 V, depending on the layer, so only the mean of many is a prediction. A state's shares are as the DFT code divides it among the atoms, and another division would give other shares.", "zero_of_the_shifts": "The blank only adds HfO₂ to HfO₂, which should shift nothing, yet its vacuum step lies 0.41 ± 0.05 V from that of the stack with no layer, for an unknown cause. So the zero of these shifts is unsure by about that much, and those from the blank were mostly more negative than the measured ones.", "threshold_shift_of_all_cells_V": {"mean": -2.36, "standard_error": 0.113, "cells": 120, "mean_from_the_stack_with_no_layer": -1.944}, "r2SCAN": {"vacuum_step_hafnia_less_silica_eV": 0.115, "slab_gap_eV": 3.709, "highest_filled_state_shares": {"O": 0.94, "Si": 0.0, "Hf": 0.04, "Rb": 0.01, "Sr": 0.01}, "lowest_empty_state_shares": {"O": 0.64, "Si": 0.15, "Hf": 0.02, "Rb": 0.12, "Sr": 0.08}, "threshold_shift_V": -2.202, "largest_force_left_eV_per_angstrom": 0.477, "dopants": {"Rb": {"effective_coordination_number": 5.6, "oxygen_bond_angstrom": 2.864, "share_of_its_oxygens_on_Si": 0.52, "share_of_its_oxygens_on_Hf": 0.55}, "Sr": {"effective_coordination_number": 5.31, "oxygen_bond_angstrom": 2.518, "share_of_its_oxygens_on_Si": 0.5, "share_of_its_oxygens_on_Hf": 0.62}}, "Si_O_Si_bridges": 42, "oxygens_on_one_Si": 12, "O_O_bonds": 0}, "structure_from_the_learned_potentials": {"cell_angstrom": [10.5, 10.5, 31.0], "elements": "O O Si O Si O O O O O Si Si O O O O O O O Si O O Si O O O O O Si O O O O Si O Si O Si O O Si O O O Si O O O Si O Si Si Si Si Si O O O O O O O O O Si Si Si Si O Si O Si O O O Hf O O O O O O O Hf Hf O O O O O Hf Hf O O O O O O Hf Hf O O Hf O Hf O O Hf Hf O Hf Hf O O Hf O Hf O O Hf O O O O O O Hf O Hf O O Hf O O O Hf O Hf Hf O O Hf Hf O Rb O O O Sr Rb Sr Rb Sr O Sr Rb Rb O Sr Sr O O Rb O O", "tags": "111011001000011111000100110010101011101010011011010000000011000001111111212212121112222111212211112111111221122112221222212122221122111211222112111111111111111111111", "positions_angstrom": [[10.313, 2.665, 12.367], [0.148, 3.873, 9.95], [1.192, 0.671, 9.437], [2.556, 7.418, 8.916], [0.859, 2.971, 11.174], [4.361, 0.971, 14.695], [2.048, 0.667, 8.089], [3.734, 3.728, 6.156], [1.377, 9.658, 10.018], [0.396, 8.59, 7.872], [4.088, 7.032, 8.566], [5.14, 9.681, 7.037], [4.251, 5.845, 7.478], [9.718, 9.528, 16.601], [8.503, 7.307, 17.24], [7.906, 3.933, 12.606], [0.162, 7.416, 10.149], [1.097, 6.221, 12.117], [7.866, 5.01, 7.767], [4.957, 4.532, 6.84], [5.914, 10.472, 8.238], [8.23, 10.409, 9.538], [1.022, 4.642, 8.729], [4.654, 8.32, 7.776], [8.283, 1.897, 11.07], [6.345, 8.823, 10.327], [7.579, 8.41, 8.067], [7.849, 2.363, 8.506], [8.701, 2.499, 12.537], [9.134, 9.117, 5.995], [3.686, 8.833, 15.382], [1.551, 3.405, 7.818], [7.195, 4.351, 10.122], [1.189, 8.236, 9.22], [6.664, 9.87, 12.757], [10.197, 7.072, 11.686], [4.528, 0.04, 11.412], [7.139, 3.821, 8.586], [2.029, 3.808, 11.93], [9.204, 5.132, 5.624], [2.22, 5.317, 11.373], [6.347, 9.361, 5.961], [3.873, 10.435, 6.364], [2.19, 5.202, 9.746], [5.6, 9.395, 11.672], [7.524, 7.031, 5.88], [4.807, 8.002, 12.178], [8.211, 1.664, 13.793], [2.306, 0.413, 6.506], [1.652, 1.659, 10.645], [7.704, 5.474, 6.218], [7.001, 9.549, 9.062], [0.225, 5.644, 6.011], [2.143, 3.384, 6.276], [7.676, 8.526, 6.442], [5.615, 3.677, 8.057], [6.231, 4.824, 5.812], [2.024, 1.841, 5.772], [4.933, 6.583, 9.848], [10.215, 1.273, 9.141], [0.423, 7.21, 5.555], [0.58, 5.734, 7.605], [1.295, 9.807, 5.84], [1.266, 4.502, 5.447], [0.193, 8.676, 6.28], [4.982, 6.585, 11.448], [7.649, 5.088, 11.485], [8.663, 1.432, 9.56], [6.332, 5.897, 12.015], [4.589, 10.15, 15.643], [6.223, 9.914, 15.7], [9.752, 8.269, 17.612], [9.187, 6.956, 23.719], [0.418, 0.555, 21.702], [7.437, 9.708, 25.492], [5.69, 8.419, 25.113], [5.53, 5.023, 19.741], [2.192, 4.436, 23.529], [9.183, 0.786, 19.684], [3.941, 2.026, 25.551], [7.206, 8.967, 20.754], [0.227, 8.568, 21.472], [7.613, 3.221, 21.22], [9.194, 3.177, 25.117], [0.439, 0.592, 24.018], [5.695, 4.427, 23.532], [0.443, 2.026, 25.546], [7.14, 3.747, 18.0], [4.958, 9.884, 19.642], [3.855, 0.156, 21.943], [9.188, 8.42, 25.111], [0.554, 7.153, 20.05], [3.934, 9.71, 25.487], [7.438, 7.268, 25.539], [2.373, 8.226, 20.146], [3.368, 5.441, 17.333], [3.975, 5.211, 21.961], [9.489, 5.849, 19.896], [7.439, 5.836, 24.012], [7.592, 2.338, 19.369], [7.626, 0.605, 21.964], [2.182, 0.572, 19.622], [5.815, 4.141, 21.425], [0.528, 5.769, 21.9], [2.605, 3.98, 18.47], [3.936, 7.27, 25.538], [3.939, 4.465, 25.484], [2.039, 9.831, 21.281], [9.077, 9.79, 21.117], [0.435, 9.711, 25.483], [3.938, 5.839, 24.012], [5.408, 5.017, 17.581], [7.334, 5.593, 21.851], [7.443, 2.023, 25.553], [3.94, 0.592, 24.024], [0.441, 4.466, 25.48], [4.249, 1.167, 18.963], [5.693, 9.678, 23.534], [2.19, 6.958, 23.715], [5.694, 3.174, 25.119], [2.192, 1.706, 23.73], [5.658, 6.993, 17.774], [5.689, 6.952, 23.722], [9.468, 8.605, 19.268], [2.187, 9.682, 23.529], [9.191, 4.431, 23.529], [2.192, 3.178, 25.115], [5.692, 1.703, 23.737], [2.143, 4.466, 21.469], [9.447, 3.271, 19.509], [9.19, 1.706, 23.733], [7.441, 0.589, 24.026], [6.488, 1.124, 18.233], [1.875, 5.466, 19.706], [2.951, 3.07, 20.246], [2.188, 8.422, 25.108], [5.576, 1.935, 20.516], [5.825, 10.469, 21.355], [0.438, 5.841, 24.007], [7.444, 4.464, 25.487], [9.183, 9.681, 23.532], [9.288, 4.441, 21.287], [0.436, 1.892, 19.929], [0.44, 7.27, 25.534], [9.639, 4.766, 17.204], [0.693, 7.487, 17.884], [4.284, 2.964, 17.88], [9.892, 8.206, 12.732], [7.432, 6.774, 19.564], [2.366, 9.41, 12.801], [6.85, 9.33, 17.922], [6.584, 7.011, 14.87], [5.586, 1.582, 12.768], [1.136, 2.745, 18.096], [3.264, 7.95, 17.747], [4.744, 7.464, 21.028], [1.421, 0.679, 16.295], [0.49, 3.204, 21.471], [6.173, 2.242, 16.137], [8.464, 9.745, 14.271], [8.939, 6.033, 11.445], [3.683, 5.726, 11.927], [3.173, 5.546, 14.683], [5.665, 4.581, 15.691], [4.086, 0.136, 17.196]]}, "structure_after_r2SCAN": {"cell_angstrom": [10.5, 10.5, 31.0], "elements": "O O Si O Si O O O O O Si Si O O O O O O O Si O O Si O O O O O Si O O O O Si O Si O Si O O Si O O O Si O O O Si O Si Si Si Si Si O O O O O O O O O Si Si Si Si O Si O Si O O O Hf O O O O O O O Hf Hf O O O O O Hf Hf O O O O O O Hf Hf O O Hf O Hf O O Hf Hf O Hf Hf O O Hf O Hf O O Hf O O O O O O Hf O Hf O O Hf O O O Hf O Hf Hf O O Hf Hf O Rb O O O Sr Rb Sr Rb Sr O Sr Rb Rb O Sr Sr O O Rb O O", "tags": "111011001000011111000100110010101011101010011011010000000011000001111111212212121112222111212211112111111221122112221222212122221122111211222112111111111111111111111", "positions_angstrom": [[10.405, 2.8, 12.436], [0.151, 3.869, 9.937], [1.137, 0.654, 9.387], [2.556, 7.418, 8.916], [0.888, 2.997, 11.166], [3.566, 1.747, 14.43], [2.048, 0.667, 8.089], [3.734, 3.728, 6.156], [1.344, 9.66, 9.992], [0.396, 8.59, 7.872], [4.088, 7.032, 8.566], [5.14, 9.681, 7.037], [4.251, 5.845, 7.478], [9.844, 10.434, 16.461], [8.098, 8.564, 16.631], [7.935, 3.914, 12.576], [0.185, 7.378, 10.131], [1.067, 6.041, 12.053], [7.866, 5.01, 7.767], [4.957, 4.532, 6.84], [5.914, 10.472, 8.238], [8.231, 10.416, 9.522], [1.022, 4.642, 8.729], [4.654, 8.32, 7.776], [8.515, 1.924, 11.006], [6.393, 8.851, 10.359], [7.579, 8.41, 8.067], [7.849, 2.363, 8.506], [8.79, 2.517, 12.495], [9.134, 9.117, 5.995], [3.101, 9.676, 15.33], [1.551, 3.405, 7.818], [7.247, 4.365, 10.106], [1.189, 8.236, 9.22], [6.796, 9.626, 12.925], [10.263, 7.009, 11.675], [4.758, 0.123, 11.58], [7.139, 3.821, 8.586], [2.173, 3.727, 11.811], [9.204, 5.132, 5.624], [2.286, 5.253, 11.344], [6.347, 9.361, 5.961], [3.873, 10.435, 6.364], [2.217, 5.191, 9.705], [5.719, 9.38, 11.762], [7.524, 7.031, 5.88], [4.795, 8.031, 12.16], [8.377, 1.572, 13.681], [2.306, 0.413, 6.506], [1.521, 1.604, 10.635], [7.704, 5.474, 6.218], [7.001, 9.549, 9.062], [0.225, 5.644, 6.011], [2.143, 3.384, 6.276], [7.676, 8.526, 6.442], [5.615, 3.677, 8.057], [6.231, 4.824, 5.812], [2.024, 1.841, 5.772], [4.942, 6.611, 9.845], [10.204, 1.235, 8.928], [0.423, 7.21, 5.555], [0.58, 5.734, 7.605], [1.295, 9.807, 5.84], [1.266, 4.502, 5.447], [0.193, 8.676, 6.28], [4.984, 6.599, 11.459], [7.657, 5.097, 11.486], [8.705, 1.424, 9.496], [6.337, 5.897, 11.979], [3.816, 11.107, 15.558], [5.466, 10.992, 15.544], [9.349, 9.247, 17.404], [8.474, 7.87, 23.544], [-0.328, 1.489, 21.516], [6.724, 10.622, 25.318], [4.977, 9.334, 24.938], [4.796, 6.02, 19.611], [1.478, 5.35, 23.355], [8.477, 1.709, 19.466], [3.228, 2.94, 25.377], [6.505, 9.932, 20.518], [-0.532, 9.499, 21.287], [6.908, 4.167, 21.06], [8.48, 4.091, 24.943], [-0.274, 1.506, 23.844], [4.982, 5.342, 23.358], [-0.27, 2.94, 25.372], [6.406, 4.712, 17.918], [4.229, 10.877, 19.44], [3.137, 1.104, 21.754], [8.475, 9.334, 24.937], [-0.136, 8.044, 19.927], [3.221, 10.624, 25.312], [6.725, 8.182, 25.365], [1.669, 9.157, 20.049], [2.695, 6.452, 17.157], [3.269, 6.149, 21.79], [8.769, 6.778, 19.744], [6.726, 6.751, 23.838], [6.877, 3.266, 19.218], [6.917, 1.542, 21.768], [1.456, 1.505, 19.479], [5.102, 5.082, 21.267], [-0.164, 6.674, 21.724], [1.91, 4.988, 18.282], [3.223, 8.184, 25.364], [3.226, 5.379, 25.31], [1.302, 10.768, 21.14], [8.371, 10.746, 20.926], [-0.278, 10.625, 25.309], [3.224, 6.753, 23.838], [4.73, 6.05, 17.469], [6.622, 6.528, 21.688], [6.73, 2.938, 25.379], [3.227, 1.506, 23.85], [-0.272, 5.381, 25.306], [3.432, 2.163, 18.871], [4.98, 10.592, 23.36], [1.477, 7.872, 23.54], [4.98, 4.088, 24.945], [1.479, 2.62, 23.556], [5.086, 8.013, 17.665], [4.976, 7.866, 23.548], [8.798, 9.533, 18.985], [1.474, 10.596, 23.354], [8.478, 5.345, 23.355], [1.479, 4.092, 24.94], [4.979, 2.617, 23.563], [1.459, 5.356, 21.298], [8.734, 4.202, 19.324], [8.477, 2.62, 23.559], [6.728, 1.503, 23.851], [5.794, 2.066, 18.074], [1.219, 6.4, 19.58], [2.289, 3.989, 20.042], [1.475, 9.336, 24.934], [4.858, 2.901, 20.344], [5.107, 11.427, 21.158], [-0.275, 6.755, 23.833], [6.731, 5.378, 25.313], [8.47, 10.595, 23.358], [8.592, 5.346, 21.118], [-0.288, 2.824, 19.708], [-0.274, 8.185, 25.36], [8.863, 5.748, 17.062], [0.077, 8.215, 17.806], [3.568, 3.94, 17.734], [10.151, 8.138, 12.766], [6.715, 7.716, 19.533], [2.267, 10.25, 12.709], [6.266, 10.31, 17.76], [5.862, 8.095, 14.916], [5.765, 1.383, 13.281], [0.453, 3.745, 17.896], [2.534, 8.994, 17.689], [4.03, 8.438, 20.917], [0.759, 2.07, 15.741], [-0.202, 4.118, 21.258], [5.238, 3.26, 16.089], [8.835, 9.709, 14.266], [8.937, 6.068, 11.468], [3.673, 5.773, 11.928], [2.504, 7.03, 14.496], [5.102, 5.604, 15.629], [3.274, 1.175, 17.031]]}, "run_times": ["melt and quench of 2 cells with the learned potential PET-MAD, 64 runs (165 atoms): 2,137 to 5,387 s each on 4 vCPUs (AMD EPYC, Intel Xeon).", "r²SCAN relaxation, 121 runs (165 atoms): 129 to 1,321 s each on 16 vCPUs (AMD EPYC, Intel Xeon).", "HSE06 single point, 4 runs (165 atoms): 450 to 978 s each on 16 vCPUs (AMD EPYC, Intel Xeon)."]}